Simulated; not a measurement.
{"formula": "Cu3Au5", "space_group": "Cmmm", "property": "Bader charges", "method": {"name": "r²SCAN, with Bader's analysis of the density", "program": "our DFT code", "known_error": "In our tests on over 100 crystals, our DFT code's and VASP's mean charges of an element differed by 0.01 e in the median, and by about 0.3 e at most, in perchlorates, where our DFT code's match a calculation with all the electrons."}, "notes": ["Sites are numbered by element in the order of the structure's list, and are given only where an element's atoms differ by 0.05 e or more.", "A Bader charge is not an oxidation state: in a salt it's usually smaller, and in an alloy it also counts how the atoms share the space.", "Our own script averages the atoms' charges, and gives any maximum of the density on a bond between two like atoms of a non-metal or metalloid to those atoms.", "Electrons between the atoms, as in an electride, count as an atom's unless the density has a maximum there.", "The values leave out spin–orbit coupling."], "caution": "The crystal's structure or ground state is in some doubt; see the notes after the results.", "values": {"mean_charges_e": {"Cu": 0.39, "Au": -0.23}, "charges_of_unlike_sites_e": {"Au1": -0.16, "Au2": -0.24, "Au3": -0.26}, "mean_basin_volumes_Å3": {"Cu": 11.2, "Au": 17.9}}, "structure": {"cell": {"a": 7.566, "b": 8.133, "c": 3.997}, "sites": [["Cu", "2a", 0, 0, 0], ["Cu", "4j", 0, 0.2583, 0.5], ["Au", "2b", 0.5, 0, 0], ["Au", "4e", 0.25, 0.25, 0], ["Au", "4h", 0.2252, 0, 0.5]], "relaxed_in": "r²SCAN", "starting_structure": "a calculated one from the Alexandria database"}, "ground_state": {"method": "r²SCAN", "program": "our DFT code", "energy_above_hull_meV_per_atom": 15, "magnetic_order": "none"}, "notes_on_the_results": {"notes": ["The remaining notes are on the crystal's structure and ground state.", "Another structure of this formula, one from Alexandria in space group P4/mmm, lies 14 meV per atom below the crystal."]}, "run_times": {"this_property": ["Our DFT code, r²SCAN single point with Bader charges (8 atoms, 792 k-points): 64 s on 4 vCPUs (Intel Xeon)."]}}